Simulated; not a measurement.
{"material": "amorphous SiO₂/largely crystalline HfO₂ with an oxide layer of 50% Li and 50% Ti", "family": "dipole layers between amorphous silica and largely crystalline hafnia", "design": {"dopant": "Li", "codopant": "Ti", "share": 50}, "added_cations_1e14_per_cm2": {"Li": 3.63, "Ti": 3.63}, "method": "Learned potentials made this structure. NEP89 quenched the two films, and PET-MAD relaxed them, and then, with every mass set to 25 u, melted the middle of the stack at 5000 K, held it at 3200 K for 4.5 ps, cooled it to 1400 K in 9 ps and then to 100 K, and relaxed it. r²SCAN at 500 eV (PAW, Γ point, dipole correction) then relaxed it for up to 12 steps, towards 0.12 eV/Å. Atoms tagged 0 stayed where the potentials put them, and those tagged 2 moved as one body. The undoped stacks' and crystalline oxides' values were calculated beforehand in the DFT code, with the same PAW files. A threshold shift is the vacuum step of a blank, which is the same stack with a layer of HfO₂, less this stack's.", "check_against_measurements": "This method missed its check: for six elements, differences between mean shifts were 0.32 V off, where 0.25 was allowed and predicting no change gives 0.44. That supports a large change's direction, and not its size. The other quantities are unchecked. No measured shift was compared for Li. Measured with Ti alone, in other stacks: about +0.25 V for 1 nm of its oxide (Maeng et al., Applied Physics Letters 96, 082905, 2010).", "limits": "There is no silicon channel, gate metal or fixed charge, and the layer was put at the interface by hand. The potentials have no explicit long-range electrostatics. PET-MAD's energies favour large dipoles more than r²SCAN's do, so it probably exaggerates differences between layers. The slab's free faces can set its gap. The melt's height is fixed by an assumed volume for each oxide, which the added thickness mostly repeats.", "note": "This is one small glass. Its step scatters from glass to glass by 0.6 to 1.2 V, depending on the layer, so only the mean of many is a prediction. A state's shares are as the DFT code divides it among the atoms, and another division would give other shares.", "zero_of_the_shifts": "The blank only adds HfO₂ to HfO₂, which should shift nothing, yet its vacuum step lies 0.26 ± 0.05 V from that of the stack with no layer, for an unknown cause. So the zero of these shifts is unsure by about that much, and those from the blank were mostly more negative than the measured ones.", "threshold_shift_of_all_cells_V": {"mean": -0.652, "standard_error": 0.075, "cells": 128, "mean_from_the_stack_with_no_layer": -0.387}, "r2SCAN": {"vacuum_step_hafnia_less_silica_eV": -1.305, "slab_gap_eV": 3.304, "highest_filled_state_shares": {"Si": 0.04, "O": 0.94, "Hf": 0.0, "Li": 0.01, "Ti": 0.01}, "lowest_empty_state_shares": {"Si": 0.01, "O": 0.23, "Hf": 0.06, "Li": 0.0, "Ti": 0.7}, "threshold_shift_V": -0.548, "largest_force_left_eV_per_angstrom": 0.093, "dopants": {"Li": {"effective_coordination_number": 3.1, "oxygen_bond_angstrom": 1.95, "share_of_its_oxygens_on_Si": 0.38, "share_of_its_oxygens_on_Hf": 0.62}, "Ti": {"effective_coordination_number": 4.33, "oxygen_bond_angstrom": 1.863, "share_of_its_oxygens_on_Si": 0.65, "share_of_its_oxygens_on_Hf": 0.47}}, "Si_O_Si_bridges": 39, "oxygens_on_one_Si": 18, "O_O_bonds": 0}, "structure_from_the_learned_potentials": {"cell_angstrom": [10.5, 10.5, 28.0], "elements": "Si Si Si O O O O O Si O O O O O O O O O Si O Si O O O Si O O O O O Si O Si O O Si Si O Si Si Si O O O Si O O O Si O O Si O Si Si O O O O O O O O Si O O O Si Si O Si Si Hf O O Hf Hf O Hf O O O O O O Hf O Hf O Hf Hf O O Hf Hf O O O O Hf O O Hf O O O O Hf Hf Hf O Hf O O O O O Hf O O O O O Hf O Hf Hf O Hf O O O Hf O Hf O O O O O Hf O O O O O Li O Ti O Ti O Li O O Ti O O O Ti Li Li", "tags": "101000110010010110110100101010110101100011110110011011010001100101011000122122212221121222221212122211121121112211112121112121221111222221211121111111111111111111", "positions_angstrom": [[6.286, 8.21, 11.187], [5.356, 6.507, 5.823], [5.44, 1.746, 9.14], [4.18, 5.397, 5.662], [1.628, 4.806, 5.59], [1.114, 8.47, 7.757], [4.753, 2.721, 10.195], [3.337, 3.593, 12.27], [8.049, 5.33, 6.034], [6.78, 2.412, 8.487], [9.89, 1.674, 13.07], [6.089, 2.103, 5.97], [2.906, 4.525, 7.886], [1.721, 1.938, 13.541], [0.042, 10.028, 5.958], [2.608, 7.888, 14.998], [5.771, 4.485, 11.856], [6.75, 5.894, 5.229], [2.811, 5.596, 9.119], [7.451, 9.365, 11.327], [1.043, 8.726, 6.164], [5.591, 8.04, 9.708], [2.514, 9.02, 5.605], [9.442, 9.755, 8.291], [0.092, 1.803, 9.49], [4.476, 9.098, 7.509], [0.274, 6.613, 14.312], [7.927, 3.803, 6.543], [3.114, 9.874, 11.451], [8.487, 1.21, 6.74], [0.214, 4.544, 10.324], [0.993, 1.262, 10.812], [0.017, 8.71, 8.914], [10.3, 4.166, 11.843], [3.513, 2.834, 5.949], [0.772, 1.163, 12.402], [8.007, 0.137, 15.899], [0.571, 7.324, 5.504], [4.574, 1.642, 6.322], [4.758, 7.742, 8.343], [4.418, 3.98, 11.162], [9.067, 1.599, 9.87], [6.115, 0.475, 9.828], [5.581, 0.621, 12.296], [0.358, 5.767, 5.943], [0.7, 3.302, 9.449], [0.849, 9.031, 10.277], [5.62, 6.753, 7.405], [9.351, 6.058, 8.469], [1.387, 5.647, 9.976], [9.219, 4.933, 9.635], [4.083, 9.208, 5.928], [3.917, 5.187, 10.213], [1.783, 6.957, 13.896], [9.804, 0.37, 7.162], [9.614, 7.422, 9.258], [4.896, 7.964, 5.203], [0.142, 5.61, 7.564], [4.504, 1.344, 7.927], [9.518, 0.453, 15.416], [2.871, 5.705, 13.989], [0.369, 1.413, 7.866], [4.37, 0.25, 5.504], [6.563, 5.613, 12.697], [9.456, 5.36, 5.208], [1.833, 7.69, 12.433], [3.315, 7.041, 8.509], [1.682, 9.119, 11.665], [4.4, 10.012, 12.489], [8.207, 6.273, 7.355], [3.06, 4.377, 6.262], [7.349, 2.369, 6.951], [6.737, 7.699, 16.819], [9.912, 5.163, 22.74], [6.416, 7.97, 22.796], [8.852, 9.648, 18.887], [1.166, 9.121, 22.365], [9.914, 10.413, 22.742], [8.163, 3.87, 22.369], [1.166, 3.984, 15.085], [1.164, 7.651, 20.974], [1.162, 5.126, 20.782], [2.913, 5.163, 22.736], [9.302, 3.442, 14.849], [8.036, 0.354, 17.554], [2.914, 1.287, 21.266], [7.692, 2.46, 11.903], [8.166, 9.12, 22.369], [6.411, 2.72, 22.797], [6.413, 1.284, 21.271], [1.163, 3.871, 22.364], [8.162, 2.399, 20.983], [5.042, 3.393, 17.787], [2.915, 6.537, 21.266], [8.292, 5.328, 18.489], [4.672, 10.376, 20.784], [2.856, 9.341, 17.867], [2.915, 7.973, 22.792], [4.669, 5.127, 20.784], [4.664, 3.87, 22.367], [4.458, 0.771, 16.897], [2.928, 6.449, 19.124], [1.243, 0.268, 18.137], [8.165, 7.65, 20.98], [5.605, 8.734, 18.081], [8.065, 7.999, 18.246], [8.163, 5.124, 20.786], [0.279, 2.047, 15.115], [10.1, 5.313, 15.752], [3.241, 2.517, 17.205], [4.666, 7.651, 20.978], [9.912, 1.284, 21.269], [1.164, 2.067, 17.042], [8.236, 5.994, 16.542], [10.046, 1.019, 19.145], [7.81, 3.385, 18.166], [8.163, 10.374, 20.787], [4.539, 10.189, 18.714], [6.413, 5.161, 22.743], [9.915, 6.304, 19.242], [6.391, 6.002, 18.987], [2.706, 4.103, 18.265], [1.162, 10.376, 20.782], [6.556, 2.059, 17.487], [9.917, 7.972, 22.792], [3.434, 9.72, 15.736], [4.668, 9.121, 22.367], [1.162, 2.4, 20.975], [1.134, 5.37, 18.585], [3.662, 3.081, 15.303], [6.112, 1.044, 19.14], [6.975, 1.349, 15.621], [6.415, 6.534, 21.27], [4.664, 2.401, 20.977], [9.913, 6.536, 21.268], [6.414, 10.411, 22.745], [2.915, 10.413, 22.735], [0.847, 10.048, 12.752], [2.912, 2.723, 22.79], [1.58, 10.449, 15.912], [4.512, 5.272, 18.565], [2.921, 1.219, 19.02], [9.914, 2.722, 22.794], [0.099, 9.138, 18.163], [6.919, 6.809, 11.664], [0.973, 6.347, 16.887], [8.058, 3.148, 9.925], [7.939, 4.956, 13.203], [2.661, 3.696, 13.99], [7.628, 9.088, 15.66], [8.89, 3.406, 12.893], [5.128, 8.565, 12.285], [1.506, 8.004, 17.522], [10.126, 4.319, 17.646], [5.665, 6.104, 13.965], [4.353, 6.7, 15.063], [5.039, 8.314, 15.507], [3.781, 10.322, 13.929], [4.869, 6.08, 16.707], [7.115, 0.678, 11.312], [0.224, 9.565, 14.818], [9.607, 2.596, 18.203]]}, "structure_after_r2SCAN": {"cell_angstrom": [10.5, 10.5, 28.0], "elements": "Si Si Si O O O O O Si O O O O O O O O O Si O Si O O O Si O O O O O Si O Si O O Si Si O Si Si Si O O O Si O O O Si O O Si O Si Si O O O O O O O O Si O O O Si Si O Si Si Hf O O Hf Hf O Hf O O O O O O Hf O Hf O Hf Hf O O Hf Hf O O O O Hf O O Hf O O O O Hf Hf Hf O Hf O O O O O Hf O O O O O Hf O Hf Hf O Hf O O O Hf O Hf O O O O O Hf O O O O O Li O Ti O Ti O Li O O Ti O O O Ti Li Li", "tags": "101000110010010110110100101010110101100011110110011011010001100101011000122122212221121222221212122211121121112211112121112121221111222221211121111111111111111111", "positions_angstrom": [[6.344, 8.133, 11.148], [5.356, 6.507, 5.823], [5.472, 1.686, 9.125], [4.18, 5.397, 5.662], [1.628, 4.806, 5.59], [1.114, 8.47, 7.757], [4.783, 2.639, 10.185], [3.294, 3.526, 12.114], [8.049, 5.33, 6.034], [6.78, 2.412, 8.487], [9.914, 1.52, 12.884], [6.089, 2.103, 5.97], [2.906, 4.525, 7.886], [1.757, 1.783, 13.406], [0.042, 10.028, 5.958], [2.582, 7.727, 14.838], [5.804, 4.39, 11.816], [6.75, 5.894, 5.229], [2.84, 5.589, 9.117], [7.502, 9.287, 11.302], [1.043, 8.726, 6.164], [5.616, 8.022, 9.689], [2.514, 9.02, 5.605], [9.442, 9.755, 8.291], [0.133, 1.807, 9.461], [4.476, 9.098, 7.509], [0.274, 6.458, 14.09], [7.927, 3.803, 6.543], [3.192, 9.746, 11.301], [8.487, 1.21, 6.74], [0.252, 4.524, 10.308], [1.076, 1.171, 10.691], [0.017, 8.71, 8.914], [10.365, 4.082, 11.815], [3.513, 2.834, 5.949], [0.815, 1.031, 12.265], [8.011, -0.087, 15.605], [0.571, 7.324, 5.504], [4.574, 1.642, 6.322], [4.758, 7.742, 8.343], [4.451, 3.929, 11.092], [9.115, 1.633, 9.868], [6.184, 0.402, 9.751], [5.59, 0.539, 12.197], [0.358, 5.767, 5.943], [0.758, 3.296, 9.428], [0.871, 8.982, 10.243], [5.62, 6.753, 7.405], [9.351, 6.058, 8.469], [1.427, 5.633, 9.983], [9.253, 4.922, 9.632], [4.083, 9.208, 5.928], [3.994, 5.164, 10.16], [1.79, 6.799, 13.725], [9.804, 0.37, 7.162], [9.606, 7.424, 9.252], [4.896, 7.964, 5.203], [0.142, 5.61, 7.564], [4.504, 1.344, 7.927], [9.534, 0.236, 15.162], [2.88, 5.556, 13.829], [0.369, 1.413, 7.866], [4.37, 0.25, 5.504], [6.65, 5.512, 12.604], [9.456, 5.36, 5.208], [1.918, 7.558, 12.285], [3.315, 7.041, 8.509], [1.765, 9.006, 11.572], [4.439, 9.908, 12.377], [8.207, 6.273, 7.355], [3.06, 4.377, 6.262], [7.349, 2.369, 6.951], [6.766, 7.476, 16.518], [9.917, 4.898, 22.467], [6.42, 7.704, 22.522], [8.844, 9.408, 18.604], [1.17, 8.856, 22.091], [9.919, 10.148, 22.468], [8.167, 3.605, 22.096], [1.138, 3.815, 14.876], [1.169, 7.386, 20.701], [1.167, 4.861, 20.509], [2.917, 4.898, 22.462], [9.288, 3.21, 14.709], [8.027, 0.104, 17.259], [2.919, 1.022, 20.992], [7.662, 2.369, 11.861], [8.171, 8.855, 22.095], [6.415, 2.455, 22.523], [6.418, 1.019, 20.998], [1.168, 3.606, 22.09], [8.166, 2.134, 20.709], [5.051, 3.164, 17.55], [2.919, 6.272, 20.992], [8.28, 5.072, 18.231], [4.677, 10.111, 20.51], [2.87, 9.122, 17.639], [2.919, 7.708, 22.518], [4.674, 4.862, 20.511], [4.669, 3.605, 22.093], [4.5, 0.564, 16.673], [2.916, 6.213, 18.854], [1.24, 0.035, 17.921], [8.169, 7.385, 20.706], [5.638, 8.507, 17.808], [8.068, 7.771, 17.957], [8.168, 4.858, 20.512], [0.308, 1.837, 14.963], [10.082, 5.136, 15.514], [3.253, 2.285, 17.014], [4.671, 7.386, 20.704], [9.916, 1.019, 20.995], [1.153, 1.886, 16.87], [8.212, 5.777, 16.29], [10.03, 0.777, 18.879], [7.803, 3.131, 17.878], [8.168, 10.109, 20.513], [4.58, 9.941, 18.466], [6.418, 4.896, 22.47], [9.908, 6.05, 18.972], [6.393, 5.762, 18.741], [2.718, 3.854, 18.07], [1.167, 10.111, 20.508], [6.544, 1.807, 17.201], [9.922, 7.707, 22.518], [3.43, 9.524, 15.55], [4.672, 8.856, 22.093], [1.166, 2.134, 20.701], [1.126, 5.108, 18.323], [3.66, 2.911, 15.126], [6.148, 0.799, 18.874], [6.989, 1.13, 15.32], [6.42, 6.269, 20.996], [4.669, 2.136, 20.703], [9.918, 6.27, 20.994], [6.419, 10.146, 22.471], [2.92, 10.148, 22.461], [0.929, 9.929, 12.654], [2.916, 2.458, 22.516], [1.587, 10.302, 15.722], [4.513, 5.028, 18.321], [2.936, 0.978, 18.78], [9.919, 2.457, 22.52], [0.098, 8.905, 17.893], [6.971, 6.71, 11.566], [0.983, 6.122, 16.647], [8.05, 3.139, 9.904], [8.034, 4.868, 13.1], [2.652, 3.537, 13.834], [7.625, 8.866, 15.352], [8.922, 3.267, 12.802], [5.189, 8.467, 12.253], [1.554, 7.75, 17.368], [10.11, 4.091, 17.373], [5.775, 6.0, 13.885], [4.346, 6.53, 14.871], [5.014, 8.146, 15.304], [3.753, 10.211, 13.779], [4.843, 5.878, 16.487], [7.148, 0.597, 11.265], [0.267, 9.373, 14.619], [9.591, 2.35, 17.92]]}, "run_times": ["melt and quench of 2 cells with the learned potential PET-MAD, 64 runs (162 atoms): 2,114 to 5,623 s each on 4 vCPUs (AMD EPYC, Intel Xeon).", "r²SCAN relaxation, 128 runs (162 atoms): 72 to 1,006 s each on 16 vCPUs (AMD EPYC, Intel Xeon).", "HSE06 single point, 4 runs (162 atoms): 407 to 1,090 s each on 16 vCPUs (AMD EPYC, Intel Xeon)."]}